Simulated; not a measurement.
{"formula": "Zn6As5", "space_group": "R-3c", "property": "optical response and colour of a metal", "method": {"name": "r²SCAN", "program": "dft", "known_error": "In our tests on 21 metals, its reflectance near 633 nm missed the measured one by 4 percentage points in the median, but by 19 to 28 in copper, TiN and AuAl₂, and in an earlier test by 38 in VN."}, "notes": ["The spectrum is that of independent particles, without local fields or spin–orbit coupling. The free electrons' damping isn't calculated, but taken as 0.1 eV. The transitions between bands are smeared by 0.1 eV, and their lifetimes, which would smooth peaks and dips, are left out.", "A reflectance is a flat surface's at normal incidence, and the colour is that of its mirror reflection in daylight. They and ε are means over polarisations. The film is free-standing and has that mean ε, and the sunlight is AM1.5G. The sphere is far smaller than the wavelength, and a value for a range is a mean over photon energy.", "The lowest plasmon is taken as the first energy at which ε₁ rises through zero with an ε₂ under 2, or under 5 if that zero is sharp. The strongest peak of energy loss can lie far higher. Over 8 eV ε₁ often grazes zero, so the plasmon can be many eV wide, and another zero could have counted. Its energy hasn't been tested against measurement."], "values": {"unscreened_plasma_energy_of_free_electrons_eV": 2.73, "least_unscreened_plasma_energy_over_polarisations_eV": 2.28, "polarisation_of_plasmon_and_onset": "along c", "lowest_plasmon_eV": 15.74, "interband_onset_eV": null, "reflectance_percent": {"450 nm": 48, "550 nm": 43, "633 nm": 38, "650 nm": 37}, "permittivity_at_633_nm": {"ε1": 18, "ε2": 3.6}, "interband_ε2": {"0.5 eV": 18, "0.75 eV": 9.5, "1 eV": 5.9, "1.25 eV": 4.4, "1.5 eV": 3.5, "2 eV": 4.3, "3 eV": 23, "5 eV": 11}, "colour_CIELAB": {"L*": 72, "a*": -3, "b*": -5, "C*": 6}, "sunlight_absorbed_by_an_opaque_piece_percent": 60, "daylight_through_a_10_nm_film_percent": 32, "width_of_hyperbolic_range_eV": 0.0, "absorption_of_a_small_sphere_in_water_um2_per_um3": {"400 to 700 nm": 5.0, "700 to 1350 nm": 5.5}, "mean_interband_ε2_from_800_to_2500_nm": 7.4}, "structure": {"cell": {"a": 11.416, "c": 11.233}, "sites": [["Zn", "36f", 0.0781, 0.2382, 0.4071], ["As", "12c", 0, 0, 0.1433], ["As", "18e", 0.349, 0, 0.25]], "relaxed_in": "r²SCAN", "starting_structure": "a guess, made by putting other elements into another crystal's structure, and relaxing or resizing it with learned potentials"}, "ground_state": {"method": "r²SCAN", "program": "dft", "energy_above_hull_meV_per_atom": 59, "magnetic_order": "none"}, "notes_on_the_results": {"notes": ["The free electrons' plasma energy is 2.73 eV (2.3 across c and 3.5 along c). The plasmon is given for light polarised along c, where the crystal conducts best. That polarisation's ε₁ first rises through zero at 1.13 eV, but with an ε₂ of 4.6 that is too damped to count as a plasmon. With such a loss a zero counts only if its width is under a fifth of its energy, and this one's width is 0.24 eV, which depends on the assumed damping. The lowest zero that is sharp, or has little loss, is the plasmon at 15.74 eV.", "Up to 8 eV, the mean ε₂ of the transitions between bands has a local peak of 23 at 3.6 eV. For light polarised along c, the ε₂ of the transitions between bands is already over 1 at 0.3 eV, the lowest energy that is looked at, so no onset is given. A clear window, in which it stays under 1 just above the plasmon, is looked for only where the plasmon lies under 5 eV.", "At 633 nm, depending on the polarisation, it reflects 40% across c and 35% along c, a contrast of 5 points.", "Between 0.5 and 5 eV, a small sphere of it in water absorbs with its most prominent peak at 1.06 eV, where its cross-section for each volume is 11 μm² per μm³ and ε is −2.7 + 5.4i for the polarisation that absorbs most. By 5 eV that cross-section has risen further, to 48. The sphere's plasmon needs ε₁ near −3.5 and a small ε₂.", "From 0.76 eV to 1.12 eV, ε₁ is negative for one polarisation and positive for another. But to count as hyperbolic it has to be larger in size than ε₂ in both, and no such range is 0.05 eV wide. Within that stretch it comes nearest at 1.02 eV, where ε is 4.8 + 6.5i across c and −4.3 + 6.0i along c.", "The remaining notes are on the crystal's structure and ground state.", "The ground state's Fermi level lies about 0.7 eV below a gap of about 0.9 eV, with 2 holes between them for every 22 atoms."]}, "run_times": {"this_property": ["r²SCAN single point with independent-particle optics (22 atoms, 175 k-points, 270 bands, k·p interpolation between the k-points): 64 s on 16 vCPUs (Intel Xeon)."]}}